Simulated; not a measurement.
{"material": "amorphous SiO₂/largely crystalline HfO₂ with an oxide layer of 75% Na and 25% Ti", "family": "dipole layers between amorphous silica and largely crystalline hafnia", "design": {"dopant": "Ti", "codopant": "Na", "share": 75}, "added_cations_1e14_per_cm2": {"Na": 5.44, "Ti": 1.81}, "method": "Learned potentials made this structure. NEP89 quenched the two films, and PET-MAD relaxed them, and then, with every mass set to 25 u, melted the middle of the stack at 5000 K, held it at 3200 K for 4.5 ps, cooled it to 1400 K in 9 ps and then to 100 K, and relaxed it. r²SCAN at 500 eV (PAW, Γ point, dipole correction) then relaxed it for up to 12 steps, towards 0.12 eV/Å. Atoms tagged 0 stayed where the potentials put them, and those tagged 2 moved as one body. The undoped stacks' and crystalline oxides' values were calculated beforehand in the DFT code, with the same PAW files. A threshold shift is the vacuum step of a blank, which is the same stack with a layer of HfO₂, less this stack's.", "check_against_measurements": "This method missed its check: for six elements, differences between mean shifts were 0.32 V off, where 0.25 was allowed and predicting no change gives 0.44. That supports a large change's direction, and not its size. The other quantities are unchecked. No measured shift was compared for Na. Measured with Ti alone, in other stacks: about +0.25 V for 1 nm of its oxide (Maeng et al., Applied Physics Letters 96, 082905, 2010).", "limits": "There is no silicon channel, gate metal or fixed charge, and the layer was put at the interface by hand. The potentials have no explicit long-range electrostatics. PET-MAD's energies favour large dipoles more than r²SCAN's do, so it probably exaggerates differences between layers. The slab's free faces can set its gap. The melt's height is fixed by an assumed volume for each oxide, which the added thickness mostly repeats.", "note": "This is one small glass. Its step scatters from glass to glass by 0.6 to 1.2 V, depending on the layer, so only the mean of many is a prediction. A state's shares are as the DFT code divides it among the atoms, and another division would give other shares.", "zero_of_the_shifts": "The blank only adds HfO₂ to HfO₂, which should shift nothing, yet its vacuum step lies 0.26 ± 0.05 V from that of the stack with no layer, for an unknown cause. So the zero of these shifts is unsure by about that much, and those from the blank were mostly more negative than the measured ones.", "threshold_shift_of_all_cells_V": {"mean": -1.309, "standard_error": 0.075, "cells": 128, "mean_from_the_stack_with_no_layer": -1.045}, "r2SCAN": {"vacuum_step_hafnia_less_silica_eV": 0.668, "slab_gap_eV": 3.523, "highest_filled_state_shares": {"O": 0.95, "Si": 0.0, "Hf": 0.04, "Ti": 0.0, "Na": 0.0}, "lowest_empty_state_shares": {"O": 0.68, "Si": 0.24, "Hf": 0.0, "Ti": 0.0, "Na": 0.08}, "threshold_shift_V": -1.216, "largest_force_left_eV_per_angstrom": 0.103, "dopants": {"Na": {"effective_coordination_number": 3.72, "oxygen_bond_angstrom": 2.391, "share_of_its_oxygens_on_Si": 0.48, "share_of_its_oxygens_on_Hf": 0.7}, "Ti": {"effective_coordination_number": 4.56, "oxygen_bond_angstrom": 1.877, "share_of_its_oxygens_on_Si": 0.1, "share_of_its_oxygens_on_Hf": 0.9}}, "Si_O_Si_bridges": 43, "oxygens_on_one_Si": 10, "O_O_bonds": 0}, "structure_from_the_learned_potentials": {"cell_angstrom": [10.5, 10.5, 28.0], "elements": "O O Si Si O O O O O Si O O O Si Si Si O O Si O Si O O Si O Si O Si O O O O O O O Si Si O Si O Si Si Si O O O Si Si O Si O O O O Si O O Si O O O O O O Si O O O O O Si O Hf O O O O Hf Hf Hf O O O O O Hf O Hf O Hf O O O O Hf Hf O O Hf O O O Hf Hf Hf O O O O Hf O O Hf O O Hf Hf O O O O O O O O Hf O Hf O O O O Hf O O O Hf Hf O Hf O O Hf O O Ti O O O Na Na Na O Na Na O Na Ti O", "tags": "010111000101001111101011001110110110000000100001010000011011101101010011221212221111212121112222121211121222112221121122122111121112122122211212111111111111111", "positions_angstrom": [[4.548, 9.423, 6.171], [9.828, 3.472, 9.25], [1.286, 8.733, 8.78], [0.542, 2.468, 9.692], [4.881, 10.2, 12.177], [3.622, 1.45, 10.611], [8.358, 1.677, 8.341], [8.595, 7.397, 7.634], [8.01, 4.345, 7.446], [4.224, 5.582, 10.041], [7.079, 8.586, 5.681], [0.22, 1.317, 10.779], [4.397, 6.359, 8.558], [4.321, 5.8, 7.061], [6.298, 10.228, 13.049], [3.637, 0.793, 12.09], [8.837, 8.689, 9.956], [6.1, 6.739, 14.885], [9.103, 5.926, 11.723], [0.946, 1.65, 8.323], [9.34, 7.337, 9.105], [2.76, 8.645, 8.092], [5.968, 1.538, 9.59], [2.328, 4.771, 14.401], [8.089, 6.135, 5.455], [7.242, 4.876, 6.102], [6.414, 1.121, 13.879], [4.499, 2.32, 9.585], [8.354, 3.54, 15.48], [6.336, 0.711, 5.199], [5.183, 6.272, 11.093], [2.654, 5.734, 10.498], [6.229, 2.314, 7.238], [7.454, 9.76, 11.94], [2.457, 4.486, 12.776], [0.662, 1.818, 6.712], [0.393, 9.435, 6.105], [3.767, 2.085, 8.173], [6.037, 2.273, 5.641], [2.039, 2.406, 6.136], [8.977, 3.139, 7.91], [6.831, 1.205, 8.239], [0.871, 10.45, 11.341], [0.237, 0.528, 5.806], [6.647, 10.227, 7.618], [4.456, 2.57, 5.5], [3.451, 2.866, 6.756], [8.833, 8.934, 11.596], [1.895, 8.942, 5.663], [1.65, 4.797, 11.388], [9.952, 2.892, 6.627], [6.951, 3.549, 5.129], [3.434, 4.455, 7.038], [9.718, 8.455, 5.512], [8.378, 7.651, 6.047], [0.745, 4.627, 14.71], [1.565, 3.455, 10.458], [3.227, 8.516, 6.518], [10.155, 9.713, 12.101], [0.188, 5.43, 11.733], [2.15, 0.15, 12.318], [3.613, 6.975, 6.191], [6.283, 9.067, 14.126], [4.633, 3.921, 9.945], [6.135, 9.835, 6.121], [8.828, 6.12, 10.068], [0.512, 7.299, 8.957], [8.058, 5.065, 12.595], [0.296, 9.447, 7.718], [5.799, 5.492, 6.495], [5.885, 8.236, 15.481], [1.432, 9.512, 10.154], [1.588, 0.145, 21.341], [5.423, 8.899, 20.862], [2.482, 9.024, 17.611], [0.22, 0.149, 22.814], [6.731, 7.2, 19.223], [9.425, 1.895, 22.441], [1.587, 7.145, 21.34], [9.425, 8.893, 22.444], [1.267, 7.126, 19.217], [3.134, 0.937, 15.698], [3.6, 1.386, 18.249], [6.812, 5.165, 16.959], [5.468, 7.148, 22.82], [7.29, 5.177, 14.731], [8.28, 0.145, 22.869], [2.661, 3.482, 17.543], [2.7, 1.895, 21.057], [0.439, 5.303, 18.791], [1.719, 3.813, 19.27], [1.79, 5.304, 17.177], [0.22, 7.148, 22.814], [8.28, 3.646, 22.868], [4.172, 8.894, 22.445], [6.836, 7.145, 21.346], [6.82, 8.787, 16.695], [0.172, 5.401, 20.857], [10.233, 1.484, 18.671], [7.948, 1.895, 21.058], [4.161, 6.612, 17.953], [9.288, 7.915, 18.086], [4.655, 2.3, 14.91], [1.587, 3.645, 21.34], [2.855, 7.263, 16.568], [8.279, 7.144, 22.871], [5.468, 0.147, 22.819], [7.949, 5.396, 21.057], [9.676, 3.52, 18.991], [5.634, 5.51, 18.57], [7.95, 8.894, 21.058], [5.468, 3.647, 22.82], [4.172, 5.395, 22.446], [8.545, 1.794, 17.376], [8.953, 6.402, 14.899], [4.173, 1.894, 22.447], [7.664, 8.913, 18.527], [6.806, 3.58, 19.133], [0.173, 8.9, 20.857], [5.422, 5.4, 20.863], [4.491, 3.802, 18.242], [0.22, 3.646, 22.812], [3.027, 3.646, 22.868], [9.604, 5.319, 17.278], [3.116, 3.645, 15.353], [5.484, 1.865, 18.595], [6.469, 0.14, 19.122], [6.837, 0.144, 21.347], [5.907, 1.852, 16.542], [9.239, 0.659, 14.677], [5.808, 3.848, 14.28], [3.028, 0.145, 22.869], [7.846, 1.608, 15.435], [0.172, 1.9, 20.855], [2.701, 8.896, 21.054], [1.35, 0.243, 19.275], [9.424, 5.395, 22.442], [6.836, 3.646, 21.346], [5.421, 1.9, 20.862], [8.242, 3.801, 17.625], [9.21, 10.273, 19.035], [3.027, 7.145, 22.867], [0.413, 8.953, 18.582], [2.7, 5.396, 21.056], [2.952, 6.208, 14.739], [2.277, 0.386, 17.196], [8.933, 7.477, 12.268], [4.307, 8.387, 15.733], [0.417, 10.344, 17.012], [6.079, 4.153, 11.933], [4.446, 6.915, 13.223], [9.822, 9.112, 15.332], [1.177, 2.151, 17.258], [4.205, 8.793, 19.048], [5.941, 8.264, 10.267], [0.834, 7.511, 16.043], [0.658, 1.864, 14.968], [10.429, 5.977, 15.737], [3.89, 1.947, 13.13]]}, "structure_after_r2SCAN": {"cell_angstrom": [10.5, 10.5, 28.0], "elements": "O O Si Si O O O O O Si O O O Si Si Si O O Si O Si O O Si O Si O Si O O O O O O O Si Si O Si O Si Si Si O O O Si Si O Si O O O O Si O O Si O O O O O O Si O O O O O Si O Hf O O O O Hf Hf Hf O O O O O Hf O Hf O Hf O O O O Hf Hf O O Hf O O O Hf Hf Hf O O O O Hf O O Hf O O Hf Hf O O O O O O O O Hf O Hf O O O O Hf O O O Hf Hf O Hf O O Hf O O Ti O O O Na Na Na O Na Na O Na Ti O", "tags": "010111000101001111101011001110110110000000100001010000011011101101010011221212221111212121112222121211121222112221121122122111121112122122211212111111111111111", "positions_angstrom": [[4.548, 9.423, 6.171], [9.826, 3.453, 9.253], [1.286, 8.733, 8.78], [0.565, 2.475, 9.687], [4.951, 10.103, 12.069], [3.609, 1.362, 10.536], [8.358, 1.677, 8.341], [8.595, 7.397, 7.634], [8.01, 4.345, 7.446], [4.289, 5.568, 10.036], [7.079, 8.586, 5.681], [0.291, 1.34, 10.803], [4.397, 6.359, 8.558], [4.321, 5.8, 7.061], [6.402, 10.124, 12.898], [3.737, 0.741, 12.028], [8.907, 8.678, 9.886], [6.46, 6.614, 14.748], [9.223, 5.887, 11.653], [0.946, 1.65, 8.323], [9.361, 7.312, 9.082], [2.76, 8.645, 8.092], [5.974, 1.538, 9.584], [2.627, 4.58, 14.27], [8.089, 6.135, 5.455], [7.242, 4.876, 6.102], [6.628, 0.985, 13.726], [4.495, 2.301, 9.586], [8.738, 3.385, 15.256], [6.336, 0.711, 5.199], [5.3, 6.231, 11.05], [2.729, 5.76, 10.474], [6.229, 2.314, 7.238], [7.53, 9.729, 11.754], [2.637, 4.334, 12.631], [0.662, 1.818, 6.712], [0.393, 9.435, 6.105], [3.767, 2.085, 8.173], [6.037, 2.273, 5.641], [2.039, 2.406, 6.136], [8.977, 3.139, 7.91], [6.831, 1.205, 8.239], [0.944, 10.46, 11.339], [0.237, 0.528, 5.806], [6.647, 10.227, 7.618], [4.456, 2.57, 5.5], [3.451, 2.866, 6.756], [8.918, 8.898, 11.519], [1.895, 8.942, 5.663], [1.759, 4.773, 11.336], [9.952, 2.892, 6.627], [6.951, 3.549, 5.129], [3.434, 4.455, 7.038], [9.718, 8.455, 5.512], [8.378, 7.651, 6.047], [1.052, 4.434, 14.604], [1.628, 3.481, 10.341], [3.227, 8.516, 6.518], [10.237, 9.665, 12.035], [0.318, 5.441, 11.69], [2.224, 0.164, 12.326], [3.613, 6.975, 6.191], [6.439, 8.9, 13.892], [4.652, 3.9, 9.925], [6.135, 9.835, 6.121], [8.894, 6.068, 10.01], [0.512, 7.299, 8.957], [8.213, 4.95, 12.462], [0.296, 9.447, 7.718], [5.799, 5.492, 6.495], [6.187, 8.104, 15.309], [1.495, 9.544, 10.126], [2.042, -0.033, 21.094], [5.877, 8.722, 20.615], [2.87, 8.837, 17.431], [0.673, -0.029, 22.567], [7.197, 7.027, 18.971], [9.879, 1.717, 22.194], [2.041, 6.968, 21.093], [9.879, 8.716, 22.197], [1.655, 6.946, 18.948], [3.543, 0.716, 15.456], [4.011, 1.25, 17.985], [7.222, 4.99, 16.757], [5.922, 6.97, 22.573], [7.601, 5.024, 14.606], [8.734, -0.033, 22.622], [3.088, 3.259, 17.352], [3.154, 1.717, 20.81], [0.872, 5.103, 18.557], [2.137, 3.599, 19.045], [2.228, 5.106, 16.993], [0.674, 6.97, 22.568], [8.733, 3.468, 22.621], [4.626, 8.716, 22.198], [7.29, 6.968, 21.099], [7.142, 8.715, 16.467], [0.626, 5.223, 20.61], [10.652, 1.316, 18.459], [8.402, 1.718, 20.811], [4.591, 6.459, 17.773], [9.674, 7.858, 17.678], [5.0, 2.13, 14.756], [2.041, 3.468, 21.093], [3.196, 7.046, 16.427], [8.733, 6.967, 22.624], [5.922, -0.031, 22.572], [8.402, 5.218, 20.81], [10.103, 3.342, 18.753], [6.051, 5.348, 18.371], [8.404, 8.717, 20.811], [5.922, 3.469, 22.573], [4.626, 5.217, 22.199], [8.972, 1.624, 17.131], [9.287, 6.263, 14.674], [4.627, 1.716, 22.2], [8.062, 8.772, 18.289], [7.243, 3.396, 18.902], [0.627, 8.722, 20.61], [5.876, 5.222, 20.616], [4.913, 3.647, 18.035], [0.673, 3.469, 22.566], [3.481, 3.468, 22.621], [9.972, 5.204, 17.112], [3.434, 3.442, 15.173], [5.89, 1.712, 18.391], [6.887, -0.016, 18.872], [7.291, -0.034, 21.1], [6.307, 1.689, 16.35], [9.497, 0.423, 14.471], [6.125, 3.704, 14.155], [3.482, -0.033, 22.622], [8.185, 1.469, 15.238], [0.626, 1.722, 20.608], [3.155, 8.718, 20.807], [1.778, 0.077, 19.013], [9.878, 5.217, 22.195], [7.29, 3.468, 21.099], [5.875, 1.723, 20.615], [8.662, 3.624, 17.407], [9.627, 10.116, 18.833], [3.481, 6.967, 22.62], [0.812, 8.78, 18.343], [3.154, 5.218, 20.809], [3.295, 6.0, 14.584], [2.663, 0.181, 16.965], [8.989, 7.436, 12.177], [4.607, 8.2, 15.549], [0.83, 10.157, 16.744], [6.185, 4.101, 11.878], [4.727, 6.929, 13.188], [10.036, 8.873, 15.246], [1.585, 1.955, 17.031], [4.673, 8.661, 18.782], [5.977, 8.263, 10.283], [1.204, 7.334, 15.838], [0.986, 1.535, 14.816], [10.744, 5.837, 15.542], [4.179, 1.93, 12.952]]}, "run_times": ["melt and quench of 2 cells with the learned potential PET-MAD, 64 runs (159 atoms): 2,550 to 6,234 s each on 4 vCPUs (AMD EPYC, Intel Xeon).", "r²SCAN relaxation, 128 runs (159 atoms): 99 to 938 s each on 16 vCPUs (AMD EPYC, Intel Xeon).", "HSE06 single point, 4 runs (159 atoms): 542 to 815 s each on 16 vCPUs (AMD EPYC, Intel Xeon)."]}